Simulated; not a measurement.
{"formula": "Cs2MnInCl6", "space_group": "R-3m", "property": "relaxed structure and formation energy", "method": {"name": "r²SCAN+U+rVV10 (U = 1.7 eV on Mn)", "program": "dft", "known_error": "On oxides and halides with a U in our tests, it missed measured formation enthalpies by 0.03 eV per atom and volumes by 2% on average. Its competing phases and elements may have used any of our builds. Put on one zero, their energies agreed within 0.13 meV per atom in nine of ten, but about one magnetic run in fifty ended in another state."}, "notes": ["A learned potential took the relaxation's first steps, and DFT finished it. No distortion of lower symmetry was looked for, except any that an order of spins or orbitals brings, so the crystal may be unstable against one.", "The hull is built from a list of measured and predicted phases of these elements, in the same method. Most of those were relaxed by a learned potential and then loosely by DFT, which in a few left the potential's cell as it was.", "The energies of the metals with a U, and of O₂, F₂ and Cl₂, each have a shift that is fitted to measured formation enthalpies.", "A label such as Cs1 counts that element's sites, in the structure's order.", "The formation energy is relative to bcc Cs, Mn's fitted energy, fcc In and Cl₂'s fitted energy.", "Our list of phases has no other structure of this formula, so none was compared.", "Its gap is called direct or indirect in the zone of the magnetic cell, which is twice as large as the crystal's primitive cell and folds its bands.", "In our tests on five chlorides and bromides, the gap in r²SCAN with a U was up to 1.5 eV too narrow.", "r²SCAN+U+rVV10 can choose the wrong magnetic order, or give one to a crystal that really has none."], "caution": "Some of these results are doubtful; see the notes after them.", "values": {"formation_energy_eV_per_atom": -1.811, "energy_above_hull_meV_per_atom": 53, "band_gap_eV": 0.36, "gap_is_direct": false, "least_direct_gap_eV": 1.23, "density_g_per_cm3": 3.66, "volume_Å3_per_atom": 29.44, "magnetic_order": "antiferromagnetic", "kind_of_order_is_decided_in_this_method": true, "net_moment_μB_per_formula_unit": 0.0, "dimensions_of_bonding": 3, "is_polar": false, "nearest_neighbours_Å": {"Mn–Cl": 2.4, "In–Cl": 2.55, "Cs–Cl": 3.53}, "neighbours": {"Cs1": "12 Cl (3 at 3.53, 6 at 3.69 and 3 at 3.71 Å) [CsCl₁₂ cuboctahedron]", "Cs2": "12 Cl (6 at 3.72, 3 at 3.93 and 3 at 3.96 Å) [CsCl₁₂ cuboctahedron]", "Mn": "6 Cl (3 at 2.40 and 3 at 2.70 Å) [MnCl₆ octahedron, uneven bonds, angles 88 to 95°]", "In1": "6 Cl at 2.93 Å [InCl₆ octahedron, angles 82 to 98°]", "In2": "6 Cl at 2.55 Å [InCl₆ octahedron]", "Cl1": "1 Mn at 2.40 Å, 1 In at 2.93 Å (Mn–Cl–In 171°) and 4 Cs (1 at 3.53, 2 at 3.72 and 1 at 3.96 Å)", "Cl2": "1 In at 2.55 Å, 1 Mn at 2.70 Å (In–Cl–Mn 178°) and 4 Cs (2 at 3.69, 1 at 3.71 and 1 at 3.93 Å)"}, "lowest_mixture_of_other_formulas": [{"formula": "CsMnCl3", "space_group": "R-3m", "share_of_atoms": 0.5, "formation_energy_eV_per_atom": -1.982, "structure_is_from": "the Materials Project"}, {"formula": "Cs3In2Cl9", "space_group": "R-3c", "share_of_atoms": 0.467, "formation_energy_eV_per_atom": -1.87, "structure_is_from": "the Materials Project"}, {"formula": "In", "share_of_atoms": 0.033}], "energy_above_that_mixture_meV_per_atom": 53}, "structure": {"cell": {"a": 7.38, "c": 37.457}, "sites": [["Cs", "6c", 0, 0, 0.1245], ["Cs", "6c", 0, 0, 0.3729], ["Mn", "6c", 0, 0, 0.2483], ["In", "3a", 0, 0, 0], ["In", "3b", 0, 0, 0.5], ["Cl", "18h", 0.1596, 0.8404, 0.7178], ["Cl", "18h", 0.1643, 0.8357, 0.4616]], "relaxed_in": "r²SCAN+U+rVV10 (U = 1.7 eV on Mn)", "before_relaxation": {"source": "a calculated one from the Alexandria database", "space_group": "Fm-3m", "cell": {"a": 10.618}, "sites": [["Cs", "8c", 0.25, 0.25, 0.25], ["Mn", "4a", 0, 0, 0], ["In", "4b", 0.5, 0.5, 0.5], ["Cl", "24e", 0.2365, 0, 0]]}}, "notes_on_the_results": {"notes": ["The crystal's relaxation began in space group Fm-3m with 10 atoms in the primitive cell, and didn't keep that symmetry.", "Through its 6 Cl, Mn shares corners with 6 In. Through its 6 Cl, each In shares corners with 6 Mn. That count leaves out Cs.", "Against the structure on which the magnetic orders were first compared, the lowest one's relaxation strains the crystal by up to 3.4% and shifts atoms by up to 0.29 Å.", "Occupations of the d shells' natural orbitals, out of 1 for each spin, with U = 1.7 eV on Mn: Mn, majority 1.00 × 3, 0.99 × 2 and minority 0.10 × 2, 0.03 × 3.", "The electrons with a U may settle in several states, and this is the lowest that a search found in this cell."]}, "run_times": {"relaxation_and_ground_state": ["The learned potential PET-OMat, first guess at the structure, which DFT may not use (10 atoms): 5 s on 4 vCPUs (AMD EPYC).", "r²SCAN+U+rVV10 single point, 10 runs (spin-polarised): from 9 s (10 atoms, 3×3×3 k-mesh) to 24 s (20 atoms, 32 k-points, light settings) on 4 vCPUs (Intel Xeon), summing to 2.2 min.", "r²SCAN+U+rVV10 single point, 8 runs (spin-polarised): from 7 s (10 atoms, 7×7×7 k-mesh) to 21 s (20 atoms, 150 k-points) on 16 vCPUs, summing to 91 s.", "r²SCAN+U+rVV10 search for the lowest filling of the orbitals, 3 runs (spin-polarised, light settings): from 16 s (10 atoms, 2×2×2 k-mesh) to 71 s (40 atoms, 4 k-points) on 4 vCPUs (Intel Xeon), summing to 1.8 min.", "r²SCAN+U+rVV10 relaxation, 8 runs (spin-polarised): from 5 s (10 atoms, 5×5×5 k-mesh, 5 steps) to 2.8 min (40 atoms, 128 k-points, 6 steps) on 16 vCPUs, summing to 6.8 min.", "r²SCAN+U+rVV10 single point with band energies, 2 runs (40 atoms, 128 k-points, spin-polarised): 35 s (bands at 14 k-points) and 79 s (bands at 35 k-points) on 16 vCPUs.", "Together these used 3.0 vCPU-hours."]}}